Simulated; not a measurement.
{"film": "amorphous In–Ga–Zn oxide (In:Ga:Zn = 3:1:1)", "defect": "one N in place of an O", "series": "N atoms in place of O in amorphous In–Ga–Zn oxide (In:Ga:Zn = 3:1:1), from site to site", "method": "Plane-wave PAW DFT in our DFT code, at the one k-point (¼, ¼, ¼) and at the film's own fixed lattice. r²SCAN found the structures, with the middle of a smooth cutoff at 330 eV in the searches and then at 540 eV. HSE06, DD-PBE0 and HISS are single points at those structures, at 510 eV. DD-PBE0 has 1/ε∞ = 0.26 of exact exchange, by the film's calculated ε∞, and HISS is a double range-separated hybrid. An even number of electrons was relaxed without spin, and then tested for a lower magnetic state in r²SCAN, but not in the hybrids. \"HSE06, relaxed\" is no single point, but has each structure converged again in HSE06. At each charge DFT relaxed starting structures about the site. Where a first round of those gave a form of the wanted sort, with an even number of electrons, a learned potential proposed more. The lowest form of that sort was taken, which needn't be the lowest in the cell. Where hops were searched, it then settled, step by step, into any lower minimum that it reaches with its charge kept, either over less than 0.2 eV or, if that minimum is no hop away, by a way no higher than its lowest hop. The film wasn't annealed about it. At −1 it's the ion N³⁻ at the chosen O's site, or within 2.5 Å of it. At 0 that N has one hole, and at +1 it's bonded to a neighbouring O, wherever the two then lie. A lone N with two holes, or one that is bonded to several O, wasn't searched. A single hole counts as trapped if two atoms have at least 0.45 of its spin in r²SCAN, by Hirshfeld's moments. r²SCAN tends to spread a hole, and to distort the film too little about it. It may find none where a hybrid would, and the hybrids' single points may bind one too weakly. That, or a missed form, would make the correlation energy U too low. A formation energy has the Fermi level at the same method's conduction edge, counts N from ½N₂ and O from ½O₂ at rest, and has Kumagai and Oba's correction for a charge's images. A level (q/q′) is the Fermi level at which those charges' lowest forms tie. Unless they say otherwise, levels are counted from the same method's conduction edge in the perfect cell, with its atoms at rest, so a positive one is in the band. The valence edge is that cell's highest filled level, and a level under it means that the holes would rather be in the band. Two charges' forms may lie at different places, and what is calculated from both then includes the energy of that move. The edges are from a 2×2×2 mesh through Γ. Electrons that spread over more than a quarter of the atoms are the band's, and give no value. Atoms' charges and spins, lengths and harmonic wavenumbers are r²SCAN's, the last with all but the defect's own atoms held. A free energy adds the ideal gases, those atoms' modes and an O₂'s spin states, less the chosen O's three modes for each O of the film that those atoms include or replace, and no other change in the film's vibrations or edges. To see whether the glass itself had relaxed, each of r²SCAN's forms was undone and relaxed, which can miss a gain. A form one hop away wasn't, and may include one. It's the end of a hop that was recorded, and others may end lower. In, Ga and Zn count as bonded to O, F or N within 2.65, 2.35 and 2.5 Å, and to Cl within 0.35 more. Two anions are bonded within 2.1 Å, or 2.3 with Cl. A metal's count of O leaves out an added O₂. Its bond to O is broken or made if it passes that length by 0.15 Å on both sides. Coordinates are in Å from the middle of the defect's anions, or from the O that has most of a lone hole, as are a form's distances to the chosen site and to other forms. The film's change leaves out any atom that is added or taken out, with its bonds.", "film's_making": "The film is modelled by 8 cubic, periodic and stoichiometric cells of 168 atoms, with no surface and no hydrogen of their own. A learned potential cooled each from a melt, at 10 K/ps from 1,900 to 700 K, at no pressure. r²SCAN relaxed the cells to zero pressure, though a cube keeps a shear stress of about 1 GPa, and aged them: it put a vacancy (neutral, and +2) or a proton at each O, or a hydride beside each metal atom, relaxed, undid that and relaxed again, and kept any form that was over 0.04 eV lower with no O–O or metal–metal bond. A wider search can still find lower ones. A sputtered or ALD film isn't made so, and its structure may differ.", "known_errors": "At 30 sites of ten such defects in three compositions, r²SCAN's search was repeated with up to twice the starts and other random shakes. Of their 55 forms, 51 kept their energy within 0.05 eV. The other four differed by 0.3 to 0.5 eV (20 to 35% of r²SCAN's mean gap), two each way, so a search can miss a lower form. In cells four times as large, relaxed again in r²SCAN at the lower cutoff and with no new search, 55 formation energies moved by 0.13 eV, and 39 levels by 0.12 (root mean squares; both about 9% of that gap). Those of charged added O, of two holes and of two trapped electrons moved by up to 0.5. At the same structures, 16 r²SCAN levels differed in VASP by 0.04 eV, and 47 formation energies by 0.08 (root mean squares; 3 and 6% of that gap). From each method's conduction edge, 27 two-electron levels of added O, and of N, F or Cl in an O's place, lay on average 0.60 eV higher in r²SCAN than in the RPA with G₀W₀'s edge, and 0.42 higher in HSE06 (20 and 14% of G₀W₀'s gap). DD-PBE0's and HISS's differed from the RPA's by 2 and 4% of it (root mean squares).", "lab_check": "No energy or level of this defect in an amorphous film was compared with a measurement, so those and their trends with composition are unchecked. In crystals, the enthalpies of making Zn₃N₂, GaN and InN from their metals' oxides and N₂, with O₂ given off, were compared with measured ones, at 298 K and with r²SCAN's harmonic modes. HSE06's were 8% too low (0.39 eV for each N; a root mean square), which misses our bar of 0.2 eV, DD-PBE0's 8%, r²SCAN's 6% and HISS's 3%. HSE06's changes between metals were off by 22% of the measured changes, within our bar of 50%. In crystalline ZnO, the (0/−1) level's depth under the conduction edge was compared with a measured optical threshold. HSE06's was 45% too shallow (0.95 eV), which misses our bar of 0.3 eV, r²SCAN's 72%, DD-PBE0's 30% and HISS's 27%, though a threshold can overstate a level's depth. There HSE06 puts most of the neutral form's hole on N, as is observed. The level's change between oxides is unchecked. HSE06's gap of amorphous InGaZnO₄ is 21% under measured ones, and DD-PBE0's and HISS's are 8 to 9% over.", "cell": {"atoms": "In42 Ga14 Zn14 O98", "side_Å": 13.07, "film's_density_g/cm³": 6.27}, "site": "cell 5, site 107 (In3Zn), an O that was chosen at random, apart from its cell's others", "that_O_in_the_perfect_film": {"its_metals_(and_how_many_O_each_has)": "Zn at 2.07 Å (4 O), In at 2.12 Å (6 O), In at 2.16 Å (6 O), In at 2.22 Å (5 O)", "Bader_charge_e": -1.29, "electron's_potential_energy_over_the_mean_at_O_eV": -0.2, "atoms_within_3.5_Å_of_it_xyz": "O 0.00 0.00 0.00; Zn 0.08 1.96 -0.66; In -0.96 0.03 1.89; In -1.46 -1.19 -1.06; In 1.83 -1.18 -0.41; O 0.62 -1.72 -2.06; O -2.70 -0.68 0.69; O 1.39 1.52 -2.11; O -1.45 2.07 1.60; Zn 2.25 1.21 1.59; O 0.96 0.43 2.87; O -1.44 0.25 -2.72; O 1.17 2.79 0.82; O 3.10 0.49 -0.01; O 1.94 -2.11 1.53; O -0.99 -3.17 -0.37; O -0.63 -2.14 2.69"}, "cell's_gap_eV": {"r²SCAN": 1.24, "HSE06": 2.33, "DD-PBE0": 3.11, "HISS": 3.23, "HSE06, relaxed": 2.39}, "calculated_static_permittivity_in_the_correction": 13.9, "charges": [{"charge": "+1", "starting_structures": "33, of which 2 shared their charge with a band, or had no bond to hold it", "it_is": "N bonded to an O", "bonds": ["O–N at 1.499 Å"], "its_anions": [{"atom": "O", "its_metals_(and_how_many_O_each_has)": "Zn at 1.98 Å (4 O), In at 2.11 Å (5 O)", "Bader_charge_e": -0.87}, {"atom": "N", "its_metals_(and_how_many_O_each_has)": "Zn at 1.98 Å (3 O), In at 2.14 Å (5 O), In at 2.20 Å (5 O)", "Bader_charge_e": -0.87}], "from_the_chosen_site_Å": 0.75, "film's_change": {"furthest_move": "O by 1.71 Å", "move_over_0.5_Å": "1 O and 1 In", "bonds_broken": "2 In–O", "bonds_made": "1 In–O"}, "atoms_within_3.5_Å_xyz": "O 0.74 -0.11 0.03; N -0.74 0.11 -0.03; Zn -0.66 1.95 -0.77; Zn 1.30 1.02 1.55; In 1.11 -2.09 -0.58; In -1.69 -0.05 1.88; In -2.13 -1.25 -1.07; O 0.78 1.52 -2.19; O 0.42 2.72 0.82; O -0.18 -1.88 -2.23; O 0.26 0.15 2.98; O 1.22 -2.40 1.53; O -2.22 2.01 1.76", "its_own_atoms'_wavenumbers_cm⁻¹": [825, 583, 555, 501, 343, 273], "highest_filled_Kohn–Sham_level,_where_it's_over_the_valence_edge_and_lies_at_the_defect,_from_the_conduction_edge_eV": {"r²SCAN": -0.62, "HSE06": -1.58, "DD-PBE0": -2.36, "HISS": -2.42, "HSE06, relaxed": -1.54}, "formation_energy_eV": {"r²SCAN": 5.54, "HSE06": 5.63, "DD-PBE0": 6.0, "HISS": 6.32, "HSE06, relaxed": 5.65}, "of_which_the_images'_correction_in_r²SCAN_eV": 0.08, "to_add_for_a_free_energy_eV": {"against": "1 bar of N₂ and 0.2 bar of O₂", "100 °C": -0.05}}, {"charge": "0", "starting_structures": "7, of which 1 shared their charge with a band, or had no bond to hold it", "its_anions": [{"atom": "N", "its_metals_(and_how_many_O_each_has)": "Zn at 2.02 Å (3 O), In at 2.19 Å (5 O), In at 2.19 Å (4 O), In at 2.24 Å (5 O)", "Bader_charge_e": -1.22, "spin": 0.61}], "atoms_with_at_least_0.1_of_the_hole's_spin": [{"atom": "N", "its_metals_(and_how_many_O_each_has)": "Zn at 2.02 Å (3 O), In at 2.19 Å (5 O), In at 2.19 Å (4 O), In at 2.24 Å (5 O)", "Bader_charge_e": -1.22, "spin": 0.61, "is_the_defect's_own_atom": true}], "from_the_chosen_site_Å": 0.07, "film's_change": {"furthest_move": "Zn by 0.23 Å"}, "atoms_within_3.5_Å_xyz": "N 0.00 0.00 0.00; Zn 0.03 1.91 -0.66; In -1.08 -0.03 1.91; In 1.79 -1.22 -0.34; In -1.56 -1.25 -1.00; O 0.54 -1.74 -2.01; O 1.35 1.51 -2.12; Zn 2.18 1.19 1.57; O 0.85 0.46 2.83; O -2.81 -0.71 0.73; O -1.53 2.03 1.66; O -1.50 0.20 -2.67; O 1.12 2.79 0.82; O 3.10 0.47 0.02; O 1.92 -2.14 1.61; O -1.04 -3.23 -0.34; In 0.51 -0.12 -3.46", "formation_energy_eV": {"r²SCAN": 5.02, "HSE06": 5.13, "DD-PBE0": 5.14, "HISS": 5.27, "HSE06, relaxed": 5.12}}, {"charge": "−1", "starting_structures": "25", "it_is": "a nitride ion", "its_anions": [{"atom": "N", "its_metals_(and_how_many_O_each_has)": "Zn at 1.98 Å (3 O), In at 2.09 Å (5 O), In at 2.12 Å (5 O), In at 2.14 Å (4 O)", "Bader_charge_e": -1.52}], "from_the_chosen_site_Å": 0.03, "film's_change": {"furthest_move": "O by 0.14 Å"}, "atoms_within_3.5_Å_xyz": "N 0.00 0.00 0.00; Zn 0.08 1.87 -0.66; In -0.92 0.03 1.87; In -1.45 -1.15 -1.02; In 1.79 -1.12 -0.38; O 0.69 -1.76 -2.14; O -2.77 -0.68 0.73; Zn 2.23 1.21 1.58; O 1.42 1.54 -2.14; O -1.47 2.09 1.74; O 1.02 0.43 2.93; O -1.44 0.26 -2.79; O 1.18 2.81 0.83; O 3.16 0.52 0.00; O 1.96 -2.14 1.56; O -0.96 -3.19 -0.39", "its_own_atoms'_wavenumbers_cm⁻¹": [637, 557, 510], "highest_filled_Kohn–Sham_level,_where_it's_over_the_valence_edge_and_lies_at_the_defect,_from_the_conduction_edge_eV": {"r²SCAN": -0.88, "HSE06": -1.74, "DD-PBE0": -2.51, "HISS": -2.49, "HSE06, relaxed": -1.81}, "formation_energy_eV": {"r²SCAN": 4.25, "HSE06": 3.98, "DD-PBE0": 3.65, "HISS": 3.76, "HSE06, relaxed": 3.94}, "of_which_the_images'_correction_in_r²SCAN_eV": 0.11, "to_add_for_a_free_energy_eV": {"against": "1 bar of N₂ and 0.2 bar of O₂", "100 °C": -0.05}}], "between_the_charges'_forms_in_r²SCAN_Å": {"+1 and 0": 0.7, "+1 and −1": 0.8, "0 and −1": 0.1}, "levels_from_the_conduction_edge_eV": {"(+1/−1)": {"r²SCAN": -0.64, "HSE06": -0.83, "DD-PBE0": -1.17, "HISS": -1.28, "HSE06, relaxed": -0.85}, "(+1/0)": {"r²SCAN": -0.52, "HSE06": -0.5, "DD-PBE0": -0.86, "HISS": -1.05, "HSE06, relaxed": -0.52}, "(0/−1)": {"r²SCAN": -0.77, "HSE06": -1.15, "DD-PBE0": -1.49, "HISS": -1.52, "HSE06, relaxed": -1.18}}, "those_levels_over_the_valence_edge_eV": {"(+1/−1)": {"r²SCAN": 0.6, "HSE06": 1.5, "DD-PBE0": 1.94, "HISS": 1.95, "HSE06, relaxed": 1.53}, "(+1/0)": {"r²SCAN": 0.72, "HSE06": 1.82, "DD-PBE0": 2.26, "HISS": 2.18, "HSE06, relaxed": 1.86}, "(0/−1)": {"r²SCAN": 0.48, "HSE06": 1.18, "DD-PBE0": 1.63, "HISS": 1.71, "HSE06, relaxed": 1.21}}, "correlation_energy_U,_the_second_electron's_level_less_the_first's_eV": {"r²SCAN": -0.25, "HSE06": -0.64, "DD-PBE0": -0.63, "HISS": -0.47, "HSE06, relaxed": -0.65}, "stablest_of_these_charges_at_the_conduction_edge,_before_any_hop": {"r²SCAN": "−1", "HSE06": "−1", "DD-PBE0": "−1", "HISS": "−1", "HSE06, relaxed": "−1"}, "those_methods_agree_on_it": true, "formation_energy_of_this_site's_bare_vacancy,_before_any_settling_elsewhere,_by_charge_eV": {"+2": {"r²SCAN": 3.69, "HSE06": 3.91, "DD-PBE0": 4.64, "HISS": 5.08, "HSE06, relaxed": 3.95}, "0": {"r²SCAN": 3.98, "HSE06": 3.86, "DD-PBE0": 3.92, "HISS": 4.45, "HSE06, relaxed": 3.83}}, "energy_of_filling_it_from_½N₂,_with_electrons_at_the_conduction_edge_eV": {"from charge 0 to −1": {"r²SCAN": 0.27, "HSE06": 0.12, "DD-PBE0": -0.27, "HISS": -0.7, "HSE06, relaxed": 0.11}, "from charge +2 to −1": {"r²SCAN": 0.56, "HSE06": 0.07, "DD-PBE0": -0.98, "HISS": -1.32, "HSE06, relaxed": -0.01}}, "note_on_the_runs": "A run of rough relaxations has up to four, with the time of all and the steps of the longest.", "run_times": ["rough r²SCAN relaxations of a search, in our DFT code, 26 runs (168 atoms): 63 to 2,110 s each on 4 vCPUs (AMD EPYC, Intel Xeon).", "relaxations with a learned potential, and not DFT, 2 runs (168 atoms): 6 to 7 s each on one shared H100.", "r²SCAN relaxation and single point, in our DFT code, 4 runs (168 atoms): 201 to 358 s each on 8 vCPUs (AMD EPYC).", "single points in HSE06, DD-PBE0, HISS, with the search for lower states, in our DFT code, 3 runs (168 atoms): 41 to 120 s each on one H100.", "HSE06 relaxation and single point, in our DFT code, 3 runs (168 atoms): 24 to 88 s each on one H100.", "r²SCAN force constants by finite differences, in our DFT code, 3 runs (168 atoms): 237 to 407 s each on 8 vCPUs (AMD EPYC, Intel Xeon).", "the molecule N₂ in each method, with its modes, in our DFT code (2 atoms): 130 s on 8 vCPUs (AMD EPYC).", "the molecule O₂ in each method, in our DFT code (2 atoms): 46 s on one H200.", "rough r²SCAN relaxations of a search, in our DFT code (168 atoms): 42 s on 8 vCPUs (AMD EPYC).", "single points in HSE06, DD-PBE0, HISS, with the search for lower states, in our DFT code (168 atoms): 41 s on one H200.", "HSE06 relaxation and single point, in our DFT code (168 atoms): 20 s on one H200.", "single points in r²SCAN, HSE06, DD-PBE0, HISS, with the search for lower states, in our DFT code (168 atoms): 120 s on one H200.", "single points in HSE06, with the search for lower states, in our DFT code (168 atoms): 38 s on one H200."]}